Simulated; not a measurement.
{"formula": "Sr2Pt3AlSi4", "space_group": "P-4m2", "property": "electric field gradients and quadrupole couplings", "method": {"name": "r²SCAN", "program": "dft", "known_error": "These runs use's own PAW data, which differ from the ground state's."}, "notes": ["The gradients are for atoms at rest. Vzz is the tensor's principal value of largest size. A coupling is the size of eQVzz/h, for the isotope's tabulated quadrupole moment Q (Stone, IAEA, INDC(NDS)-0833, 2021). A site's number counts its element's sites in the structure's order.", "Spin–orbit coupling is left out, which can move the gradients at and beside Pt. In our tests it moved some heavy elements' by next to nothing, and Bi's in Bi₂Se₃ by over half."], "caution": "Some of these results are doubtful; see the notes after them.", "values": {"sites": {"Sr": {"Vzz_1e21_V_per_m2": 2.95, "asymmetry": 0.46, "isotope": "87Sr", "quadrupole_coupling_size_MHz": 21.8, "highest_NQR_line_MHz": 3.57}, "Pt1": {"Vzz_1e21_V_per_m2": -6.84, "asymmetry": 0.0, "Vzz_axis": "along c"}, "Pt2": {"Vzz_1e21_V_per_m2": -4.59, "asymmetry": 0.23, "Vzz_axis": "along c (towards a neighbouring Si)"}, "Al": {"Vzz_1e21_V_per_m2": -1.94, "asymmetry": 0.0, "isotope": "27Al", "quadrupole_coupling_size_MHz": 6.89, "highest_NQR_line_MHz": 2.07}, "Si1": {"Vzz_1e21_V_per_m2": -2.92, "asymmetry": 0.0}, "Si2": {"Vzz_1e21_V_per_m2": -2.24, "asymmetry": 0.0}, "Si3": {"Vzz_1e21_V_per_m2": -0.73, "asymmetry": 0.32}}}, "structure": {"cell": {"a": 4.231, "c": 10.319}, "sites": [["Sr", "2g", 0, 0.5, 0.2545], ["Pt", "1a", 0, 0, 0], ["Pt", "2g", 0, 0.5, 0.6187], ["Al", "1b", 0.5, 0.5, 0], ["Si", "1c", 0.5, 0.5, 0.5], ["Si", "1d", 0, 0, 0.5], ["Si", "2g", 0, 0.5, 0.8594]], "relaxed_in": "r²SCAN", "starting_structure": "a calculated one from the Alexandria database"}, "ground_state": {"method": "r²SCAN", "program": "dft", "energy_above_hull_meV_per_atom": 36, "magnetic_order": "none"}, "notes_on_the_results": {"notes": ["At Pt1, a coarser mesh of k-points changes the gradient by 7%.", "At Pt2, a coarser mesh of k-points changes the gradient by 9%.", "By Löwdin's projections in the DFT code, Pt1's d orbitals hold 9.01 electrons, and dxy + dx²−y² − (dxz + dyz)/2 − dz² is +0.01, with z along the axis of Vzz; Pt2's d orbitals hold 8.94 electrons, and dxy + dx²−y² − (dxz + dyz)/2 − dz² is −0.05, with z along the axis of Vzz. These counts move charge from anions to cations, so they compare only between sites with like neighbours, and to about 0.03 electron. A positive imbalance makes Vzz more positive, but uneven p orbitals, which aren't counted, often outweigh it.", "The gradient at Pt1 and Pt2 is what is left of large parts that cancel.", "At Sr, Al, Si1, Si2 and Si3, a coarser mesh of k-points may change the gradient by up to a quarter, or by 0.04 × 10²¹ V/m² where it is small.", "We haven't compared a gradient at Pt1 and Pt2 with measurement, so the known error doesn't cover it."]}, "run_times": {"this_property": ["r²SCAN single point with electric field gradients (10 atoms, 2,250 k-points): 3.1 min on 4 vCPUs (Intel Xeon).", "r²SCAN single point with electric field gradients on a coarser k-mesh as a check (10 atoms, 968 k-points): 41 s on 4 vCPUs (Intel Xeon).", "r²SCAN single point (10 atoms, 486 k-points): 30 s on 4 vCPUs (AMD EPYC).", "Together these used 17 vCPU-minutes."]}}